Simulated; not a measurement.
{"formula": "Ca2RhN2", "space_group": "I4/mmm", "property": "optical response and colour of a metal", "method": {"name": "r²SCAN", "program": "dft", "known_error": "In our tests on 21 metals, its reflectance near 633 nm missed the measured one by 4 percentage points in the median, but by 19 to 28 in copper, TiN and AuAl₂, and in an earlier test by 38 in VN."}, "notes": ["The spectrum is that of independent particles, without local fields or spin–orbit coupling. The free electrons' damping isn't calculated, but taken as 0.1 eV. The transitions between bands are smeared by 0.1 eV, and their lifetimes, which would smooth peaks and dips, are left out.", "A reflectance is a flat surface's at normal incidence, and the colour is that of its mirror reflection in daylight. They and ε are means over polarisations. The film is free-standing and has that mean ε, and the sunlight is AM1.5G. The sphere is far smaller than the wavelength, and a value for a range is a mean over photon energy.", "These are the figures of the magnetic order that is given, and can change much with that order. The plasma energy and colour can be far off if the moments are false.", "The lowest plasmon is taken as the first energy at which ε₁ rises through zero with an ε₂ under 2, or under 5 if that zero is sharp. The strongest peak of energy loss can lie far higher. Over 8 eV ε₁ often grazes zero, so the plasmon can be many eV wide, and another zero could have counted. Its energy hasn't been tested against measurement.", "The remaining notes are on the crystal's structure and ground state.", "r²SCAN can give a metal moments that are too large, or that the real one lacks, and can choose the wrong order."], "caution": "The crystal's structure or ground state is in some doubt; see the notes after the results.", "values": {"unscreened_plasma_energy_of_free_electrons_eV": 2.37, "least_unscreened_plasma_energy_over_polarisations_eV": 1.68, "polarisation_of_plasmon_and_onset": "across c", "lowest_plasmon_eV": 11.94, "interband_onset_eV": null, "reflectance_percent": {"450 nm": 47, "550 nm": 47, "633 nm": 39, "650 nm": 38}, "permittivity_at_633_nm": {"ε1": 9.9, "ε2": 11}, "interband_ε2": {"0.5 eV": 20, "0.75 eV": 23, "1 eV": 11, "1.25 eV": 6.7, "1.5 eV": 4.3, "2 eV": 12, "3 eV": 8.5, "5 eV": 2.7}, "colour_CIELAB": {"L*": 73, "a*": -5, "b*": -1, "C*": 5}, "sunlight_absorbed_by_an_opaque_piece_percent": 59, "daylight_through_a_10_nm_film_percent": 31, "width_of_hyperbolic_range_eV": 0.51, "absorption_of_a_small_sphere_in_water_um2_per_um3": {"400 to 700 nm": 25, "700 to 1350 nm": 9.4}, "mean_interband_ε2_from_800_to_2500_nm": 13}, "structure": {"cell": {"a": 3.581, "c": 12.352}, "sites": [["Ca", "4e", 0, 0, 0.3491], ["Rh", "2a", 0, 0, 0], ["N", "4e", 0, 0, 0.1507]], "relaxed_in": "r²SCAN", "starting_structure": "a calculated one, made by putting other elements into a structure from the Materials Project or the Crystallography Open Database and relaxing it with the learned potential PET-OMat"}, "ground_state": {"method": "r²SCAN", "program": "dft", "energy_above_hull_meV_per_atom": 55, "magnetic_order": "antiferromagnetic"}, "notes_on_the_results": {"notes": ["The free electrons' plasma energy is 2.37 eV (2.6 across c and 1.7 along c). The plasmon is given for light polarised across c, where the crystal conducts best. That polarisation's ε₁ first rises through zero at 1.05 eV, but with an ε₂ of 6.0 that is too damped to count as a plasmon. The lowest zero that is sharp, or has little loss, is the plasmon at 11.94 eV. By axis, the lowest plasmons are: none under 8 eV (a zero at 1.05 eV is too damped) across c and 1.34 eV (a zero at 0.21 eV is too damped) along c.", "Up to 8 eV, the mean ε₂ of the transitions between bands has local peaks of 27 at 0.6 eV, 14 at 2.3 eV, 6.3 at 3.8 eV and 3.9 at 5.5 eV. For light polarised across c, the ε₂ of the transitions between bands is already over 1 at 0.3 eV, the lowest energy that is looked at, so no onset is given. A clear window, in which it stays under 1 just above the plasmon, is looked for only where the plasmon lies under 5 eV.", "Between 0.5 and 5 eV, a small sphere of it in water absorbs with its most prominent peak at 4.32 eV, where its cross-section for each volume is 103 μm² per μm³ and ε is −3.3 + 1.7i for the polarisation that absorbs most. The sphere's plasmon needs ε₁ near −3.5 and a small ε₂.", "From 3.95 eV to 4.46 eV the crystal is hyperbolic: ε₁ is negative for one polarisation and positive for another, and in both larger in size than ε₂. The loss matters least at 4.32 eV, where ε is 2.7 + 2.1i across c and −3.3 + 1.7i along c. Its lower end is set by the positive ε₁, and just beyond it ε is 2.0 + 2.0i across c. Its upper end is set by the negative ε₁, and just beyond it ε is −1.6 + 1.6i along c.", "The remaining notes are on the crystal's structure and ground state.", "The Rh ions lie on a symmetry axis and, by a rough count from the net moment, may have their d level partly filled. Uniform strains that split it led to no clearly lower state, but no run started from a Jahn–Teller distortion that alternates from ion to ion. So r²SCAN could have missed a gap that needs such a distortion, or an order of the orbitals or charges.", "The ground state leaves out spin–orbit coupling, which is strong on Rh, and can change or remove the moments, and with them the order and any gap."]}, "run_times": {"this_property": ["r²SCAN single point with independent-particle optics (10 atoms, 600 k-points, 78 empty bands, spin-polarised): 16 min on 16 vCPUs (AMD EPYC)."]}}